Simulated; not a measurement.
{"formula": "FrRa2Zn2F9", "space_group": "R3m", "property": "electric field gradients and quadrupole couplings", "method": {"name": "r²SCAN", "program": "dft", "known_error": "In our tests on 74 crystals, 83 quadrupole couplings of various elements lay typically 10% from the measured ones, and within 25% four times in five, though small ones can be far off."}, "notes": ["The gradients are for atoms at rest. Vzz is the tensor's principal value of largest size. A coupling is the size of eQVzz/h, for the isotope's tabulated quadrupole moment Q (Stone, IAEA, INDC(NDS)-0833, 2021). A site's number counts its element's sites in the structure's order.", "The values leave out spin–orbit coupling.", "The remaining notes are on the crystal's structure and ground state.", "Nearly all the compounds of Fr and Ra from which the hull is built are copies of like elements' compounds, so a missing competing phase is likelier than usual.", "The gap of a halide in r²SCAN is typically 25 to 35% too narrow, by our tests.", "With spin–orbit coupling a gap in r²SCAN is usually too narrow, so it needn't be nearer the real one than the gap without."], "values": {"sites": {"Fr": {"Vzz_1e21_V_per_m2": 10.2, "asymmetry": 0.0}, "Ra1": {"Vzz_1e21_V_per_m2": -23.1, "asymmetry": 0.0}, "Ra2": {"Vzz_1e21_V_per_m2": -5.51, "asymmetry": 0.0}, "Zn1": {"Vzz_1e21_V_per_m2": 2.29, "asymmetry": 0.0, "Vzz_axis": "along c", "isotope": "67Zn", "quadrupole_coupling_size_MHz": 6.76, "highest_NQR_line_MHz": 2.03}, "Zn2": {"Vzz_1e21_V_per_m2": 3.39, "asymmetry": 0.0, "Vzz_axis": "along c", "isotope": "67Zn", "quadrupole_coupling_size_MHz": 9.99, "highest_NQR_line_MHz": 3.0}, "F1": {"Vzz_1e21_V_per_m2": 6.97, "asymmetry": 0.11}, "F2": {"Vzz_1e21_V_per_m2": 6.8, "asymmetry": 0.22}, "F3": {"Vzz_1e21_V_per_m2": 4.48, "asymmetry": 0.54}}}, "structure": {"cell": {"a": 5.991, "c": 21.732}, "sites": [["Fr", "3a", 0, 0, 0], ["Ra", "3a", 0, 0, 0.2154], ["Ra", "3a", 0, 0, 0.4235], ["Zn", "3a", 0, 0, 0.6084], ["Zn", "3a", 0, 0, 0.825], ["F", "9b", 0.1595, 0.8405, 0.5444], ["F", "9b", 0.1652, 0.8348, 0.3173], ["F", "9b", 0.1652, 0.8348, 0.7805]], "relaxed_in": "r²SCAN", "starting_structure": "a guess, made by putting other elements into another crystal's structure, with its cell estimated from like compounds, by learned potentials and a fit to DFT's volumes"}, "ground_state": {"method": "r²SCAN", "program": "dft", "energy_above_hull_meV_per_atom": 15, "magnetic_order": "none"}, "notes_on_the_results": {"notes": ["We haven't compared a gradient at Fr, Ra1 and Ra2 with measurement, so the known error doesn't cover it."]}, "run_times": {"this_property": ["r²SCAN single point with electric field gradients (14 atoms, 196 k-points): 47 s on 4 vCPUs (Intel Xeon)."]}}